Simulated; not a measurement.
{"formula": "Ag2HgGeTe2Se2", "space_group": "C2", "property": "point defect", "of": {"defect": "Se vacancy"}, "method": {"name": "DD-RSH-CAM supercell at one k-point, with the atoms held where r²SCAN+rVV10 left them after a search in PBEsol, and corrected for its size", "program": "VASP 6.6.1, with our DFT code for the band gap and the permittivities, and pydefect 0.10.1 for the correction", "known_error": "Seven anion vacancies' levels were 0.2 eV from measured ones on average."}, "notes": ["Those differ slightly, which adds to the error of any difference between the runs, and can by itself fail a check.", "Only the nearest neighbours are listed, so longer bonds may be left out.", "The remaining notes are on the crystal's structure and ground state.", "The ground state's two gaps alone don't show whether spin–orbit coupling has inverted the bands.", "r²SCAN+rVV10 puts Cu's and Ag's filled d levels too high, so such a compound's gap is typically 0.6 to 1.1 eV too narrow, and can close."], "caution": "Some of these results are doubtful; see the notes after them.", "structure": {"cell": {"a": 13.499, "b": 6.108, "c": 6.079, "beta": 115.28}, "sites": [["Ag", "4c", 0.2451, 0, 0.2891], ["Hg", "2a", 0, 0.4065, 0], ["Ge", "2b", 0, 0.9214, 0.5], ["Te", "4c", 0.1357, 0.1824, 0.8364], ["Se", "4c", 0.1112, 0.7208, 0.3556]], "relaxed_in": "r²SCAN+rVV10", "starting_structure": "a calculated one from the Open Quantum Materials Database"}, "values": {"host_band_gap_eV": 0.7, "stable_charges": [0], "further_charges_may_be_stable": true, "transition_levels": []}, "ground_state": {"method": "r²SCAN+rVV10", "program": "our DFT code", "energy_above_hull_meV_per_atom": 32, "magnetic_order": "none"}, "notes_on_the_results": {"notes": ["Charges from +2 to 0 were calculated, in a supercell of 48 atoms whose images lie 11.5 Å apart. There, at one mean-value k-point, away from Γ, VASP relaxed seven defect structures with PBEsol, and then, with r²SCAN+rVV10, the best at each charge that the defect held. A relaxation stops, often at its first step in the second functional, once it is predicted to gain under 4 meV more in the first or 8 meV in the second, and that gain is counted. One that runs out of steps may have up to 50 meV left. The size correction (after Kumagai and Oba) uses a static permittivity taken as 13.1 to 18.6 by axis. In our DFT code's perturbation theory with r²SCAN a polar vibration is too near zero in frequency to fix the permittivity, and that vibration is taken as real and very soft. That functional gives this crystal a direct gap of only 0.24 eV, so the permittivity is a rough one, from a coarse k-mesh that avoids the points of high symmetry.", "VASP then ran DD-RSH-CAM on one of the defect's structures and on the perfect cell, with the atoms held. Those are the states that were stable in r²SCAN or might become so, and the hybrid hasn't tested any other charge. The valence-band top is the perfect cell's highest level, moved by r²SCAN's step from its k-point to the true top, and the gap of 0.7 eV is DD-RSH-CAM's by our DFT code. These values leave out spin–orbit coupling, which narrows the ground state's gap by 0.10 eV. DD-RSH-CAM's share of exact exchange falls from 100% at short range to 8% at long range, which is the inverse of the crystal's electronic permittivity, and is half way between at 0.4 Å.", "The defect is neutral at every Fermi level, with no level found in the gap. No positive state was found to be stable in the gap. No negative state was found to be stable in the gap.", "Counting from the valence-band top, the study from r²SCAN+rVV10's energies, in HSE06's gap of 0.6 eV, has no level in the gap.", "At a charge of 0, one Ag atom nearby moves 1.0 Å towards the site, and then has 1 Ge at 2.77 Å, 1 Ag at 2.78 Å, 2 Te at 2.85 to 2.90 Å and 1 Se at 2.95 Å, while one other Ag atom moves 0.7 Å towards the site.", "No run was made at a negative charge, since the search stops where PBEsol shows no level of the defect's own for more electrons, so such a state isn't ruled out.", "The remaining notes are on the crystal's structure and ground state.", "The crystal's relaxation moved far from the starting structure."]}, "run_times": {"this_property": ["Our DFT code, r²SCAN DFPT permittivity and Born charges with their ground state (8 atoms, 200 k-points, 10×10×10 k-mesh for the density and further k-points of its own for the field's response): 3.3 min on 16 vCPUs (AMD EPYC).", "Our DFT code, RPA@r²SCAN dielectric matrix at one q-point with its ground state (8 atoms, 4 k-points, 945 empty bands, 150 eV screening cutoff): 23 s on 16 vCPUs (AMD EPYC).", "Our DFT code, DD-RSH-CAM single point, 2 runs (8 atoms, 75 k-points): 2.6 to 3.2 min each on 16 vCPUs (AMD EPYC).", "Our DFT code, DD-RSH-CAM's screened stand-in single point with band energies, 2 runs (8 atoms, 75 k-points): 3.3 min (bands at 3 k-points) and 3.5 min (bands at 5 k-points) on 16 vCPUs.", "Our DFT code, r²SCAN single point, 2 runs (8 atoms): 12 s (48 k-points) and 23 s (200 k-points) on 4 vCPUs (AMD EPYC).", "Our DFT code, r²SCAN single point with band energies (8 atoms, 96 k-points, bands at 185 k-points): 17 s on 16 vCPUs (AMD EPYC).", "Our DFT code, r²SCAN single point with band energies (8 atoms, 96 k-points, bands at 5 k-points): 19 s on 4 vCPUs (AMD EPYC).", "Our DFT code, HSE06 single point with band energies, 2 runs (8 atoms, 75 k-points): 2.0 min (bands at 3 k-points) and 3.2 min (bands at 5 k-points) on 16 vCPUs.", "Our DFT code, HSE06 single point (8 atoms, 75 k-points): 2.5 min on 16 vCPUs (Intel Xeon Platinum 8488C).", "Our DFT code, r²SCAN single point with band energies (8 atoms, 75 k-points, bands at 4 k-points): 24 s on 4 vCPUs (Intel Xeon 6975P-C).", "Our DFT code, r²SCAN DFPT permittivity and Born charges with their ground state (8 atoms, 42 k-points): 9.4 min on 4 vCPUs (AMD EPYC 9R45).", "Our DFT code, r²SCAN DFPT Γ-point phonons with their ground state (8 atoms, 42 k-points): 92 min on 4 vCPUs (AMD EPYC 7R32).", "pydefect, finite-size charge corrections, 5 runs: 2 to 3 s each on 4 vCPUs, summing to 12 s.", "Its runs, timed or not, include those on the perfect crystal, and the semilocal search for the defect's structures."]}}